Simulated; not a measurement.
{"material": "amorphous SiO₂/largely crystalline HfO₂ with an oxide layer of 50% Ho and 50% Lu", "family": "dipole layers between amorphous silica and largely crystalline hafnia", "design": {"dopant": "Lu", "codopant": "Ho", "share": 50}, "added_cations_1e14_per_cm2": {"Ho": 3.63, "Lu": 3.63}, "method": "Learned potentials made this structure. NEP89 quenched the two films, and PET-MAD relaxed them, and then, with every mass set to 25 u, melted the middle of the stack at 5000 K, held it at 3200 K for 4.5 ps, cooled it to 1400 K in 9 ps and then to 100 K, and relaxed it. r²SCAN in our DFT code at 500 eV (PAW, Γ point, dipole correction) then relaxed it for up to 12 steps, towards 0.12 eV/Å. Atoms tagged 0 stayed where the potentials put them, and those tagged 2 moved as one body. The undoped stacks' and crystalline oxides' values were calculated beforehand in our DFT code, with the same PAW files. A threshold shift is the vacuum step of a blank, which is the same stack with a layer of HfO₂, less this stack's. The learned potential is poor for open 4f shells, so it melted Y in place of Ho, and only the DFT relaxation tells the two apart. There Ho is trivalent, with its 4f electrons held in the core, so their levels are left out of the gap.", "check_against_measurements": "This method missed its check: for six elements, differences between mean shifts were 0.32 V off, where 0.25 was allowed and predicting no change gives 0.44. That supports a large change's direction, and not its size. The other quantities are unchecked. No measured shift was compared for Ho. No measured shift was compared for Lu.", "limits": "There is no silicon channel, gate metal or fixed charge, and the layer was put at the interface by hand. The potentials have no explicit long-range electrostatics. PET-MAD's energies favour large dipoles more than r²SCAN's do, so it probably exaggerates differences between layers. The slab's free faces can set its gap. The melt's height is fixed by an assumed volume for each oxide, which the added thickness mostly repeats.", "note": "This is one small glass. Its step scatters from glass to glass by 0.6 to 1.2 V, depending on the layer, so only the mean of many is a prediction. A state's shares are as our DFT code divides it among the atoms, and another division would give other shares.", "caution": "Some of these results are doubtful; see the notes after them.", "zero_of_the_shifts": "The blank only adds HfO₂ to HfO₂, which should shift nothing, yet its vacuum step lies 0.26 ± 0.05 V from that of the stack with no layer, for an unknown cause. So the zero of these shifts is unsure by about that much, and those from the blank were mostly more negative than the measured ones. This layer's mean shift is negative from the blank and positive from the stack with no layer, so the calculation doesn't show which way it moves a threshold.", "threshold_shift_of_all_cells_V": {"mean": -0.219, "standard_error": 0.072, "cells": 128, "mean_from_the_stack_with_no_layer": 0.046}, "r2SCAN": {"vacuum_step_hafnia_less_silica_eV": -1.795, "slab_gap_eV": 4.255, "highest_filled_state_shares": {"O": 0.93, "Si": 0.03, "Hf": 0.0, "Ho": 0.0, "Lu": 0.04}, "lowest_empty_state_shares": {"O": 0.4, "Si": 0.0, "Hf": 0.6, "Ho": 0.0, "Lu": 0.0}, "threshold_shift_V": 1.021, "largest_force_left_eV_per_angstrom": 0.637, "dopants": {"Ho": {"effective_coordination_number": 5.11, "oxygen_bond_angstrom": 2.24, "share_of_its_oxygens_on_Si": 0.35, "share_of_its_oxygens_on_Hf": 0.74}, "Lu": {"effective_coordination_number": 4.53, "oxygen_bond_angstrom": 2.169, "share_of_its_oxygens_on_Si": 0.5, "share_of_its_oxygens_on_Hf": 0.55}}, "Si_O_Si_bridges": 40, "oxygens_on_one_Si": 16, "O_O_bonds": 0}, "structure_from_the_learned_potentials": {"cell_angstrom": [10.5, 10.5, 29.0], "elements": "O O O O O O Si O O O O Si O Si O O O O O O Si Si O O O Si O O Si Si O O Si O O O Si Si O O O Si O Si O Si O O O O O Si Si Si O O Si Si O Si O Si O Si O O O Si O O O Si O O O Hf O O O Hf Hf Hf O O O Hf Hf O O O O O O O O O O O Hf O O Hf O Hf O Hf O O Hf Hf O O Hf O O Hf Hf Hf O O O O O Hf Hf Hf O O O O O O Hf O O O Hf Hf O O Hf Hf O O O Ho Lu O O Ho O Ho Ho O O O O O Lu O O O Lu Lu", "tags": "10001101011011010100010001101011110100110100101110011000110110110010001012112222121121221212222111111221211221212112211222212111121221121112221211111111111111111111", "positions_angstrom": [[9.846, 5.439, 14.934], [0.661, 9.747, 8.086], [6.392, 0.08, 5.821], [7.056, 6.276, 7.711], [9.169, 0.154, 11.3], [6.765, 4.308, 9.674], [3.548, 4.322, 8.333], [0.567, 7.917, 12.577], [1.014, 5.761, 5.463], [1.651, 9.349, 10.578], [5.297, 6.377, 11.364], [2.032, 4.522, 5.762], [5.432, 7.005, 13.913], [5.924, 9.158, 9.695], [0.21, 8.219, 5.968], [8.677, 1.907, 9.322], [8.786, 9.761, 6.811], [3.622, 5.534, 9.454], [6.623, 9.384, 8.235], [3.448, 2.837, 8.98], [7.683, 5.137, 8.642], [5.137, 0.741, 11.754], [4.848, 4.446, 7.364], [6.923, 8.059, 5.886], [3.56, 4.6, 5.11], [10.409, 5.856, 9.356], [9.754, 2.721, 11.412], [0.083, 6.417, 7.874], [1.526, 10.335, 9.327], [8.781, 2.547, 7.835], [7.596, 5.822, 12.555], [1.84, 3.336, 11.902], [1.387, 7.899, 11.245], [3.696, 1.482, 12.023], [0.452, 0.403, 5.708], [1.239, 1.139, 13.195], [10.4, 6.648, 6.264], [6.131, 1.59, 6.388], [0.559, 4.398, 9.764], [6.002, 1.532, 18.074], [1.228, 3.154, 5.313], [2.473, 2.17, 12.825], [7.602, 1.926, 6.948], [0.953, 1.858, 6.274], [0.7, 6.975, 10.156], [5.069, 4.354, 5.757], [8.815, 5.811, 9.651], [5.254, 0.07, 10.264], [6.48, 1.647, 11.958], [2.431, 1.623, 6.884], [10.278, 2.245, 7.328], [0.332, 1.107, 14.558], [9.723, 1.352, 10.462], [3.51, 1.493, 8.076], [5.62, 2.829, 5.436], [5.017, 1.381, 7.542], [6.009, 5.978, 12.743], [4.13, 6.796, 10.356], [8.871, 6.285, 5.778], [0.43, 3.905, 11.328], [0.721, 1.153, 9.859], [7.275, 6.494, 6.119], [5.614, 4.412, 12.996], [9.87, 4.092, 15.737], [2.263, 4.556, 7.374], [8.531, 4.134, 7.703], [6.978, 8.702, 10.808], [10.399, 9.663, 6.64], [6.222, 5.468, 5.364], [3.064, 0.186, 8.885], [2.971, 7.347, 11.448], [7.186, 9.444, 6.7], [8.373, 8.464, 13.804], [4.106, 10.255, 23.878], [7.239, 10.159, 16.207], [9.324, 2.273, 19.61], [9.343, 2.608, 21.876], [7.603, 7.815, 23.832], [7.608, 10.258, 23.88], [5.854, 3.856, 23.46], [6.1, 2.684, 19.759], [7.605, 1.198, 22.355], [4.414, 8.861, 15.815], [9.151, 1.519, 17.811], [4.104, 2.562, 23.827], [0.784, 5.479, 18.566], [4.109, 6.442, 22.354], [9.356, 0.078, 22.066], [0.516, 1.285, 20.254], [4.103, 5.005, 23.886], [2.769, 1.859, 17.709], [2.349, 2.602, 21.875], [0.609, 5.002, 23.89], [9.351, 7.856, 21.874], [5.858, 0.079, 22.063], [6.293, 2.391, 15.358], [3.025, 2.723, 14.29], [7.538, 6.554, 20.218], [4.076, 5.511, 17.965], [0.638, 4.215, 16.843], [2.378, 9.594, 18.362], [5.858, 9.107, 23.452], [5.851, 2.606, 21.872], [2.657, 8.06, 19.683], [7.604, 5.007, 23.89], [9.106, 7.675, 19.717], [7.59, 1.374, 20.312], [0.599, 2.56, 23.83], [9.353, 3.857, 23.464], [5.965, 8.024, 19.784], [5.857, 5.326, 22.07], [4.43, 9.276, 19.779], [7.606, 6.445, 22.36], [4.123, 6.706, 20.132], [3.387, 4.292, 16.413], [2.359, 9.104, 23.453], [0.609, 6.439, 22.358], [8.753, 9.065, 15.662], [10.357, 8.79, 16.827], [2.365, 7.851, 21.868], [7.598, 2.564, 23.833], [4.113, 7.813, 23.826], [9.357, 5.33, 22.078], [7.456, 1.563, 16.692], [4.105, 1.193, 22.352], [1.709, 9.177, 16.466], [8.45, 3.73, 16.407], [7.69, 8.946, 19.291], [5.426, 4.367, 18.807], [0.614, 7.81, 23.824], [7.825, 3.679, 19.239], [2.357, 5.324, 22.068], [9.356, 9.109, 23.458], [5.603, 5.481, 16.234], [9.401, 6.293, 18.301], [0.607, 10.251, 23.883], [5.844, 7.483, 15.959], [2.079, 2.836, 16.18], [2.592, 4.626, 18.993], [2.354, 0.076, 22.064], [0.604, 1.192, 22.357], [2.355, 3.856, 23.46], [0.168, 3.887, 19.536], [5.858, 7.855, 21.868], [4.701, 8.045, 9.496], [7.406, 3.644, 11.56], [4.195, 0.377, 18.378], [9.45, 0.345, 14.625], [0.707, 7.04, 20.072], [2.139, 2.642, 19.719], [5.262, 10.021, 12.839], [7.454, 5.252, 17.795], [3.786, 8.571, 13.662], [2.383, 6.965, 17.936], [7.758, 7.407, 16.306], [2.022, 8.366, 14.778], [4.194, 1.624, 20.117], [5.529, 7.172, 18.002], [9.518, 6.622, 13.245], [0.132, 2.739, 14.988], [10.277, 5.046, 12.168], [1.404, 0.649, 15.736], [4.982, 3.812, 14.913], [7.615, 9.855, 12.378]]}, "structure_after_r2SCAN": {"cell_angstrom": [10.5, 10.5, 29.0], "elements": "O O O O O O Si O O O O Si O Si O O O O O O Si Si O O O Si O O Si Si O O Si O O O Si Si O O O Si O Si O Si O O O O O Si Si Si O O Si Si O Si O Si O Si O O O Si O O O Si O O O Hf O O O Hf Hf Hf O O O Hf Hf O O O O O O O O O O O Hf O O Hf O Hf O Hf O O Hf Hf O O Hf O O Hf Hf Hf O O O O O Hf Hf Hf O O O O O O Hf O O O Hf Hf O O Hf Hf O O O Ho Lu O O Ho O Ho Ho O O O O O Lu O O O Lu Lu", "tags": "10001101011011010100010001101011110100110100101110011000110110110010001012112222121121221212222111111221211221212112211222212111121221121112221211111111111111111111", "positions_angstrom": [[9.928, 5.507, 14.842], [0.661, 9.747, 8.086], [6.392, 0.08, 5.821], [7.056, 6.276, 7.711], [9.171, 0.312, 11.415], [6.755, 4.276, 9.632], [3.548, 4.322, 8.333], [0.828, 7.97, 12.736], [1.014, 5.761, 5.463], [1.667, 9.336, 10.564], [5.38, 6.302, 11.295], [2.032, 4.522, 5.762], [5.584, 6.767, 13.824], [6.006, 9.046, 9.69], [0.21, 8.219, 5.968], [8.671, 1.94, 9.352], [8.786, 9.761, 6.811], [3.612, 5.502, 9.455], [6.623, 9.384, 8.235], [3.448, 2.837, 8.98], [7.683, 5.137, 8.642], [5.12, 0.524, 11.702], [4.848, 4.446, 7.364], [6.923, 8.059, 5.886], [3.56, 4.6, 5.11], [10.396, 5.922, 9.375], [9.812, 2.85, 11.363], [0.083, 6.417, 7.874], [1.534, 10.327, 9.322], [8.781, 2.547, 7.835], [7.74, 5.616, 12.441], [1.976, 3.141, 11.633], [1.474, 7.907, 11.294], [3.646, 1.173, 11.845], [0.452, 0.403, 5.708], [1.2, 0.998, 12.954], [10.4, 6.648, 6.264], [6.131, 1.59, 6.388], [0.604, 4.49, 9.729], [6.42, 1.289, 17.603], [1.228, 3.154, 5.313], [2.481, 1.967, 12.597], [7.602, 1.926, 6.948], [0.953, 1.858, 6.274], [0.5, 7.068, 10.314], [5.069, 4.354, 5.757], [8.804, 5.81, 9.656], [5.222, -0.123, 10.234], [6.401, 1.506, 11.894], [2.431, 1.623, 6.884], [10.278, 2.245, 7.328], [0.218, 1.231, 14.248], [9.765, 1.425, 10.486], [3.51, 1.493, 8.076], [5.62, 2.829, 5.436], [5.017, 1.381, 7.542], [6.141, 5.813, 12.596], [4.188, 6.739, 10.328], [8.871, 6.285, 5.778], [0.6, 3.923, 11.265], [0.72, 1.147, 9.847], [7.275, 6.494, 6.119], [5.72, 4.24, 12.779], [10.117, 4.06, 15.424], [2.263, 4.556, 7.374], [8.531, 4.134, 7.703], [7.089, 8.707, 10.828], [10.399, 9.663, 6.64], [6.222, 5.468, 5.364], [3.064, 0.186, 8.885], [3.021, 7.296, 11.368], [7.186, 9.444, 6.7], [8.466, 8.331, 13.788], [4.64, 9.746, 23.532], [7.568, 9.881, 16.216], [9.821, 1.793, 19.279], [9.877, 2.099, 21.53], [8.136, 7.306, 23.486], [8.142, 9.748, 23.534], [6.388, 3.347, 23.114], [6.598, 2.162, 19.411], [8.139, 0.688, 22.009], [5.072, 8.548, 15.864], [9.689, 1.124, 17.446], [4.638, 2.053, 23.481], [1.309, 4.989, 18.306], [4.643, 5.933, 22.008], [9.89, -0.431, 21.72], [1.016, 0.738, 19.894], [4.637, 4.496, 23.54], [3.017, 1.141, 17.21], [2.883, 2.093, 21.529], [1.143, 4.493, 23.544], [9.884, 7.347, 21.528], [6.392, -0.43, 21.717], [6.845, 2.005, 14.838], [3.139, 2.5, 14.023], [8.117, 6.104, 19.854], [4.605, 4.978, 17.74], [1.012, 4.042, 16.409], [2.746, 9.202, 18.303], [6.392, 8.598, 23.106], [6.385, 2.096, 21.526], [3.186, 7.562, 19.377], [8.138, 4.498, 23.544], [9.679, 7.3, 19.329], [8.096, 0.853, 19.955], [1.133, 2.051, 23.484], [9.886, 3.348, 23.118], [6.512, 7.558, 19.485], [6.391, 4.817, 21.724], [4.983, 8.773, 19.271], [8.139, 5.936, 22.014], [4.658, 6.215, 19.868], [3.944, 3.719, 16.216], [2.893, 8.595, 23.107], [1.143, 5.93, 22.011], [9.036, 8.818, 15.668], [10.519, 8.748, 17.059], [2.899, 7.342, 21.522], [8.132, 2.054, 23.487], [4.646, 7.304, 23.48], [9.891, 4.82, 21.732], [7.989, 1.332, 16.278], [4.639, 0.684, 22.006], [1.655, 9.781, 16.747], [8.828, 3.499, 16.223], [8.188, 8.53, 19.052], [5.958, 3.941, 18.673], [1.148, 7.301, 23.478], [8.342, 3.198, 18.989], [2.891, 4.815, 21.721], [9.89, 8.599, 23.112], [6.086, 5.01, 15.965], [9.948, 5.831, 18.014], [1.141, 9.742, 23.537], [6.341, 7.04, 15.765], [2.374, 2.592, 15.895], [3.084, 3.952, 18.608], [2.888, -0.433, 21.718], [1.138, 0.683, 22.011], [2.889, 3.346, 23.114], [0.716, 3.328, 19.17], [6.392, 7.345, 21.522], [4.826, 7.916, 9.431], [7.394, 3.408, 11.403], [4.803, -0.2, 17.784], [9.367, 0.407, 14.501], [1.238, 6.523, 19.783], [2.692, 1.994, 19.366], [5.296, 9.881, 12.876], [7.911, 4.882, 17.719], [4.007, 8.503, 13.972], [2.961, 6.354, 17.762], [8.202, 7.134, 16.267], [2.421, 8.979, 15.238], [4.724, 1.055, 19.69], [6.09, 6.592, 17.78], [9.668, 6.57, 13.058], [0.109, 2.874, 14.366], [10.835, 5.086, 12.274], [1.192, 0.923, 15.522], [5.401, 3.378, 14.654], [7.67, 9.857, 12.467]]}, "notes_on_the_results": {"known_limit": "Where our DFT code holds a lanthanide's 4f shell in the core, it uses pslibrary's PAW files with an added f projector. That projector was set by agreement with VASP, so a repeat in VASP isn't wholly independent. "}, "run_times": ["melt and quench of 2 cells with the learned potential PET-MAD, 64 runs (164 atoms): 3,390 to 8,119 s each on 4 vCPUs (AMD EPYC).", "r²SCAN relaxation in our DFT code, 128 runs (164 atoms): 139 to 1,400 s each on 16 vCPUs (AMD EPYC, Intel Xeon).", "HSE06 single point in our DFT code, 4 runs (164 atoms): 642 to 1,086 s each on 16 vCPUs (AMD EPYC, Intel Xeon)."]}